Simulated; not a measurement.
{"series": "Core levels after adsorption of SiH3(NiPr2) on monoclinic ZrO₂(-111)", "what_changes": "how the surface is ended", "about": "These values are gathered from the members' own records, and the series may have further members that aren't given here. A pair of members is compared in the methods that have both. The methods disagree on it if two put it in opposite orders, each by more than any stated margin, and it's otherwise too close to tell if one is within that margin. Signs are counted likewise. A percentage is null where the mean size is within the margin. Agreement between methods doesn't show that they're right.", "quantities": [{"quantity": "Si 2p3/2 binding energy from the clean face's vacuum level, in eV", "methods_and_checks": ["Plane-wave PAW DFT in VASP 6.6.1, as the difference of total energies with and without a core hole, corrected on a surface for the hole's periodic images. Each functional takes the same structure, which r²SCAN+rVV10 in our DFT code relaxed, mostly from a learned potential's proposal. Each element's binding energies are tied to one measured line, so the functionals' agreement on their size shows little, and it's their changes between members that test them. The runs have a frozen core, and on our test molecules r²SCAN's 2p shifts of Al, Si, P and S were on average 6 to 7% larger than all-electron PySCF's, by up to 0.6 eV, and some metals' were off by as large a share or more. A small shift whose initial- and final-state parts nearly cancel can be off by a larger one. A member with unlike atoms of an element gives the sort that its note names. Unless the quantity names an element, that atom can be of another element from one member to the next, as the one that binds comes first. Outside metals each face has its own zero, its vacuum level, so a change of binding energy between faces includes that of their potentials, and spectra wouldn't show it as it stands. Members can differ in their site and coverage, and their own records have the known errors."], "members": [{"member": "bare monoclinic ZrO₂(-111)", "note": "2p3/2 of Si in SiH3(NiPr2), bonded to 3 H and N, and to O of the surface; its sort is unchecked against measurements", "r²SCAN": 105.87, "HSE06": 105.97, "PBEsol": 105.79}, {"member": "hydroxylated monoclinic ZrO₂(-111), with 4.5 bridging OH per nm²", "note": "2p3/2 of Si in SiH3(NiPr2), bonded to 3 H and N, and to 2 O of the surface; its sort is unchecked against measurements", "r²SCAN": 105.49, "HSE06": 105.56, "PBEsol": 105.37}], "agreement": {"margin": 0.1, "all methods": {"on_each_member's_sign": {"agree": 2, "disagree": 0}, "on_each_pair's_order": {"agree": 1, "disagree": 0}}, "HSE06 against r²SCAN": {"on_each_member's_sign": {"agree": 2, "disagree": 0}, "on_each_pair's_order": {"agree": 1, "disagree": 0}, "mean_difference": 0.085, "mean_absolute_difference_as_percent_of_the_mean_size": 0.1, "mean_absolute_difference_in_changes_between_members_as_percent_of_their_mean_size": 7.9}, "PBEsol against r²SCAN": {"on_each_member's_sign": {"agree": 2, "disagree": 0}, "on_each_pair's_order": {"agree": 1, "disagree": 0}, "mean_difference": -0.1, "mean_absolute_difference_as_percent_of_the_mean_size": 0.1, "mean_absolute_difference_in_changes_between_members_as_percent_of_their_mean_size": 10.5}}}, {"quantity": "shift from free SiH3(NiPr2)'s Si bonded to 3 H and N, in eV", "methods_and_checks": ["Plane-wave PAW DFT in VASP 6.6.1, as the difference of total energies with and without a core hole, corrected on a surface for the hole's periodic images. Each functional takes the same structure, which r²SCAN+rVV10 in our DFT code relaxed, mostly from a learned potential's proposal. Each element's binding energies are tied to one measured line, so the functionals' agreement on their size shows little, and it's their changes between members that test them. The runs have a frozen core, and on our test molecules r²SCAN's 2p shifts of Al, Si, P and S were on average 6 to 7% larger than all-electron PySCF's, by up to 0.6 eV, and some metals' were off by as large a share or more. A small shift whose initial- and final-state parts nearly cancel can be off by a larger one. A member with unlike atoms of an element gives the sort that its note names. Unless the quantity names an element, that atom can be of another element from one member to the next, as the one that binds comes first. Outside metals each face has its own zero, its vacuum level, so a change of binding energy between faces includes that of their potentials, and spectra wouldn't show it as it stands. Members can differ in their site and coverage, and their own records have the known errors."], "members": [{"member": "bare monoclinic ZrO₂(-111)", "note": "2p3/2 of Si in SiH3(NiPr2), bonded to 3 H and N, and to O of the surface; counted from free SiH3(NiPr2)'s Si bonded to 3 H and N; its sort is unchecked against measurements", "r²SCAN": -0.54, "HSE06": -0.47, "PBEsol": -0.59}, {"member": "hydroxylated monoclinic ZrO₂(-111), with 4.5 bridging OH per nm²", "note": "2p3/2 of Si in SiH3(NiPr2), bonded to 3 H and N, and to 2 O of the surface; counted from free SiH3(NiPr2)'s Si bonded to 3 H and N; its sort is unchecked against measurements", "r²SCAN": -0.93, "HSE06": -0.88, "PBEsol": -1.01}], "agreement": {"margin": 0.1, "all methods": {"on_each_member's_sign": {"agree": 2, "disagree": 0}, "on_each_pair's_order": {"agree": 1, "disagree": 0}}, "HSE06 against r²SCAN": {"on_each_member's_sign": {"agree": 2, "disagree": 0}, "on_each_pair's_order": {"agree": 1, "disagree": 0}, "mean_difference": 0.06, "mean_absolute_difference_as_percent_of_the_mean_size": 8.2, "mean_absolute_difference_in_changes_between_members_as_percent_of_their_mean_size": 5.1}, "PBEsol against r²SCAN": {"on_each_member's_sign": {"agree": 2, "disagree": 0}, "on_each_pair's_order": {"agree": 1, "disagree": 0}, "mean_difference": -0.065, "mean_absolute_difference_as_percent_of_the_mean_size": 8.8, "mean_absolute_difference_in_changes_between_members_as_percent_of_their_mean_size": 7.7}}}, {"quantity": "N 1s binding energy from the clean face's vacuum level, in eV", "methods_and_checks": ["Plane-wave PAW DFT in VASP 6.6.1, as the difference of total energies with and without a core hole, corrected on a surface for the hole's periodic images. Each functional takes the same structure, which r²SCAN+rVV10 in our DFT code relaxed, mostly from a learned potential's proposal. Each element's binding energies are tied to one measured line, so the functionals' agreement on their size shows little, and it's their changes between members that test them. The runs have a frozen core, and on our test molecules r²SCAN's 2p shifts of Al, Si, P and S were on average 6 to 7% larger than all-electron PySCF's, by up to 0.6 eV, and some metals' were off by as large a share or more. A small shift whose initial- and final-state parts nearly cancel can be off by a larger one. A member with unlike atoms of an element gives the sort that its note names. Unless the quantity names an element, that atom can be of another element from one member to the next, as the one that binds comes first. Outside metals each face has its own zero, its vacuum level, so a change of binding energy between faces includes that of their potentials, and spectra wouldn't show it as it stands. Members can differ in their site and coverage, and their own records have the known errors."], "members": [{"member": "bare monoclinic ZrO₂(-111)", "note": "1s of N in SiH3(NiPr2), bonded to 2 C and Si; its sort is unchecked against measurements", "r²SCAN": 402.91, "HSE06": 402.99, "PBEsol": 403.09}, {"member": "hydroxylated monoclinic ZrO₂(-111), with 4.5 bridging OH per nm²", "note": "1s of N in SiH3(NiPr2), bonded to 2 C and Si; its sort is unchecked against measurements", "r²SCAN": 401.94, "HSE06": 402.0, "PBEsol": 402.12}], "agreement": {"margin": 0.1, "all methods": {"on_each_member's_sign": {"agree": 2, "disagree": 0}, "on_each_pair's_order": {"agree": 1, "disagree": 0}}, "HSE06 against r²SCAN": {"on_each_member's_sign": {"agree": 2, "disagree": 0}, "on_each_pair's_order": {"agree": 1, "disagree": 0}, "mean_difference": 0.07, "mean_absolute_difference_as_percent_of_the_mean_size": 0.0, "mean_absolute_difference_in_changes_between_members_as_percent_of_their_mean_size": 2.1}, "PBEsol against r²SCAN": {"on_each_member's_sign": {"agree": 2, "disagree": 0}, "on_each_pair's_order": {"agree": 1, "disagree": 0}, "mean_difference": 0.18, "mean_absolute_difference_as_percent_of_the_mean_size": 0.0, "mean_absolute_difference_in_changes_between_members_as_percent_of_their_mean_size": 0.0}}}, {"quantity": "shift from free SiH3(NiPr2)'s N bonded to 2 C and Si, in eV", "methods_and_checks": ["Plane-wave PAW DFT in VASP 6.6.1, as the difference of total energies with and without a core hole, corrected on a surface for the hole's periodic images. Each functional takes the same structure, which r²SCAN+rVV10 in our DFT code relaxed, mostly from a learned potential's proposal. Each element's binding energies are tied to one measured line, so the functionals' agreement on their size shows little, and it's their changes between members that test them. The runs have a frozen core, and on our test molecules r²SCAN's 2p shifts of Al, Si, P and S were on average 6 to 7% larger than all-electron PySCF's, by up to 0.6 eV, and some metals' were off by as large a share or more. A small shift whose initial- and final-state parts nearly cancel can be off by a larger one. A member with unlike atoms of an element gives the sort that its note names. Unless the quantity names an element, that atom can be of another element from one member to the next, as the one that binds comes first. Outside metals each face has its own zero, its vacuum level, so a change of binding energy between faces includes that of their potentials, and spectra wouldn't show it as it stands. Members can differ in their site and coverage, and their own records have the known errors."], "members": [{"member": "bare monoclinic ZrO₂(-111)", "note": "1s of N in SiH3(NiPr2), bonded to 2 C and Si; counted from free SiH3(NiPr2)'s N bonded to 2 C and Si; its sort is unchecked against measurements", "r²SCAN": -0.72, "HSE06": -0.68, "PBEsol": -0.72}, {"member": "hydroxylated monoclinic ZrO₂(-111), with 4.5 bridging OH per nm²", "note": "1s of N in SiH3(NiPr2), bonded to 2 C and Si; counted from free SiH3(NiPr2)'s N bonded to 2 C and Si; its sort is unchecked against measurements", "r²SCAN": -1.69, "HSE06": -1.67, "PBEsol": -1.68}], "agreement": {"margin": 0.1, "all methods": {"on_each_member's_sign": {"agree": 2, "disagree": 0}, "on_each_pair's_order": {"agree": 1, "disagree": 0}}, "HSE06 against r²SCAN": {"on_each_member's_sign": {"agree": 2, "disagree": 0}, "on_each_pair's_order": {"agree": 1, "disagree": 0}, "mean_difference": 0.03, "mean_absolute_difference_as_percent_of_the_mean_size": 2.5, "mean_absolute_difference_in_changes_between_members_as_percent_of_their_mean_size": 2.1}, "PBEsol against r²SCAN": {"on_each_member's_sign": {"agree": 2, "disagree": 0}, "on_each_pair's_order": {"agree": 1, "disagree": 0}, "mean_difference": 0.005, "mean_absolute_difference_as_percent_of_the_mean_size": 0.4, "mean_absolute_difference_in_changes_between_members_as_percent_of_their_mean_size": 1.0}}}, {"quantity": "C 1s binding energy from the clean face's vacuum level, in eV", "methods_and_checks": ["Plane-wave PAW DFT in VASP 6.6.1, as the difference of total energies with and without a core hole, corrected on a surface for the hole's periodic images. Each functional takes the same structure, which r²SCAN+rVV10 in our DFT code relaxed, mostly from a learned potential's proposal. Each element's binding energies are tied to one measured line, so the functionals' agreement on their size shows little, and it's their changes between members that test them. The runs have a frozen core, and on our test molecules r²SCAN's 2p shifts of Al, Si, P and S were on average 6 to 7% larger than all-electron PySCF's, by up to 0.6 eV, and some metals' were off by as large a share or more. A small shift whose initial- and final-state parts nearly cancel can be off by a larger one. A member with unlike atoms of an element gives the sort that its note names. Unless the quantity names an element, that atom can be of another element from one member to the next, as the one that binds comes first. Outside metals each face has its own zero, its vacuum level, so a change of binding energy between faces includes that of their potentials, and spectra wouldn't show it as it stands. Members can differ in their site and coverage, and their own records have the known errors."], "members": [{"member": "bare monoclinic ZrO₂(-111)", "note": "1s of C in SiH3(NiPr2), bonded to H, N and 2 C; its sort is unchecked against measurements", "r²SCAN": 290.25, "HSE06": 290.31, "PBEsol": 290.32}, {"member": "hydroxylated monoclinic ZrO₂(-111), with 4.5 bridging OH per nm²", "note": "1s of C in SiH3(NiPr2), bonded to H, N and 2 C; the mean of 1 at 289.89 and 1 at 290.03 in r²SCAN; its sort is unchecked against measurements", "r²SCAN": 289.96, "HSE06": 290.02, "PBEsol": 290.03}], "agreement": {"margin": 0.1, "all methods": {"on_each_member's_sign": {"agree": 2, "disagree": 0}, "on_each_pair's_order": {"agree": 1, "disagree": 0}}, "HSE06 against r²SCAN": {"on_each_member's_sign": {"agree": 2, "disagree": 0}, "on_each_pair's_order": {"agree": 1, "disagree": 0}, "mean_difference": 0.06, "mean_absolute_difference_as_percent_of_the_mean_size": 0.0, "mean_absolute_difference_in_changes_between_members_as_percent_of_their_mean_size": 0.0}, "PBEsol against r²SCAN": {"on_each_member's_sign": {"agree": 2, "disagree": 0}, "on_each_pair's_order": {"agree": 1, "disagree": 0}, "mean_difference": 0.07, "mean_absolute_difference_as_percent_of_the_mean_size": 0.0, "mean_absolute_difference_in_changes_between_members_as_percent_of_their_mean_size": 0.0}}}, {"quantity": "shift from free SiH3(NiPr2)'s C bonded to H, N and 2 C, in eV", "methods_and_checks": ["Plane-wave PAW DFT in VASP 6.6.1, as the difference of total energies with and without a core hole, corrected on a surface for the hole's periodic images. Each functional takes the same structure, which r²SCAN+rVV10 in our DFT code relaxed, mostly from a learned potential's proposal. Each element's binding energies are tied to one measured line, so the functionals' agreement on their size shows little, and it's their changes between members that test them. The runs have a frozen core, and on our test molecules r²SCAN's 2p shifts of Al, Si, P and S were on average 6 to 7% larger than all-electron PySCF's, by up to 0.6 eV, and some metals' were off by as large a share or more. A small shift whose initial- and final-state parts nearly cancel can be off by a larger one. A member with unlike atoms of an element gives the sort that its note names. Unless the quantity names an element, that atom can be of another element from one member to the next, as the one that binds comes first. Outside metals each face has its own zero, its vacuum level, so a change of binding energy between faces includes that of their potentials, and spectra wouldn't show it as it stands. Members can differ in their site and coverage, and their own records have the known errors."], "members": [{"member": "bare monoclinic ZrO₂(-111)", "note": "1s of C in SiH3(NiPr2), bonded to H, N and 2 C; counted from free SiH3(NiPr2)'s C bonded to H, N and 2 C; its sort is unchecked against measurements", "r²SCAN": -1.11, "HSE06": -1.09, "PBEsol": -1.11}, {"member": "hydroxylated monoclinic ZrO₂(-111), with 4.5 bridging OH per nm²", "note": "1s of C in SiH3(NiPr2), bonded to H, N and 2 C; the mean of 1 at -1.42 and 1 at -1.37 in r²SCAN; counted from free SiH3(NiPr2)'s C bonded to H, N and 2 C and free SiH3(NiPr2)'s C bonded to H, N and 2 C (the one at 291.40 eV in r²SCAN, 1.47, 1.53 and 1.53 Å from its heavy neighbours); its sort is unchecked against measurements", "r²SCAN": -1.4, "HSE06": -1.38, "PBEsol": -1.4}], "agreement": {"margin": 0.1, "all methods": {"on_each_member's_sign": {"agree": 2, "disagree": 0}, "on_each_pair's_order": {"agree": 1, "disagree": 0}}, "HSE06 against r²SCAN": {"on_each_member's_sign": {"agree": 2, "disagree": 0}, "on_each_pair's_order": {"agree": 1, "disagree": 0}, "mean_difference": 0.02, "mean_absolute_difference_as_percent_of_the_mean_size": 1.6, "mean_absolute_difference_in_changes_between_members_as_percent_of_their_mean_size": 0.0}, "PBEsol against r²SCAN": {"on_each_member's_sign": {"agree": 2, "disagree": 0}, "on_each_pair's_order": {"agree": 1, "disagree": 0}, "mean_difference": 0.0, "mean_absolute_difference_as_percent_of_the_mean_size": 0.0, "mean_absolute_difference_in_changes_between_members_as_percent_of_their_mean_size": 0.0}}}, {"quantity": "shift from free SiH3(NiPr2)'s C bonded to 3 H and C, in eV", "methods_and_checks": ["Plane-wave PAW DFT in VASP 6.6.1, as the difference of total energies with and without a core hole, corrected on a surface for the hole's periodic images. Each functional takes the same structure, which r²SCAN+rVV10 in our DFT code relaxed, mostly from a learned potential's proposal. Each element's binding energies are tied to one measured line, so the functionals' agreement on their size shows little, and it's their changes between members that test them. The runs have a frozen core, and on our test molecules r²SCAN's 2p shifts of Al, Si, P and S were on average 6 to 7% larger than all-electron PySCF's, by up to 0.6 eV, and some metals' were off by as large a share or more. A small shift whose initial- and final-state parts nearly cancel can be off by a larger one. A member with unlike atoms of an element gives the sort that its note names. Unless the quantity names an element, that atom can be of another element from one member to the next, as the one that binds comes first. Outside metals each face has its own zero, its vacuum level, so a change of binding energy between faces includes that of their potentials, and spectra wouldn't show it as it stands. Members can differ in their site and coverage, and their own records have the known errors."], "members": [{"member": "bare monoclinic ZrO₂(-111)", "note": "1s of C in SiH3(NiPr2), bonded to 3 H and C; counted from free SiH3(NiPr2)'s C bonded to 3 H and C; its sort is unchecked against measurements", "r²SCAN": -0.81, "HSE06": -0.79, "PBEsol": -0.81}, {"member": "hydroxylated monoclinic ZrO₂(-111), with 4.5 bridging OH per nm²", "note": "1s of C in SiH3(NiPr2), bonded to 3 H and C; counted from free SiH3(NiPr2)'s C bonded to 3 H and C; its sort is unchecked against measurements", "r²SCAN": -1.3, "HSE06": -1.29, "PBEsol": -1.3}], "agreement": {"margin": 0.1, "all methods": {"on_each_member's_sign": {"agree": 2, "disagree": 0}, "on_each_pair's_order": {"agree": 1, "disagree": 0}}, "HSE06 against r²SCAN": {"on_each_member's_sign": {"agree": 2, "disagree": 0}, "on_each_pair's_order": {"agree": 1, "disagree": 0}, "mean_difference": 0.015, "mean_absolute_difference_as_percent_of_the_mean_size": 1.4, "mean_absolute_difference_in_changes_between_members_as_percent_of_their_mean_size": 2.0}, "PBEsol against r²SCAN": {"on_each_member's_sign": {"agree": 2, "disagree": 0}, "on_each_pair's_order": {"agree": 1, "disagree": 0}, "mean_difference": 0.0, "mean_absolute_difference_as_percent_of_the_mean_size": 0.0, "mean_absolute_difference_in_changes_between_members_as_percent_of_their_mean_size": 0.0}}}, {"quantity": "shift from the substrate's own line, of a surface atom that the species has changed, in eV", "methods_and_checks": ["Plane-wave PAW DFT in VASP 6.6.1, as the difference of total energies with and without a core hole, corrected on a surface for the hole's periodic images. Each functional takes the same structure, which r²SCAN+rVV10 in our DFT code relaxed, mostly from a learned potential's proposal. Each element's binding energies are tied to one measured line, so the functionals' agreement on their size shows little, and it's their changes between members that test them. The runs have a frozen core, and on our test molecules r²SCAN's 2p shifts of Al, Si, P and S were on average 6 to 7% larger than all-electron PySCF's, by up to 0.6 eV, and some metals' were off by as large a share or more. A small shift whose initial- and final-state parts nearly cancel can be off by a larger one. A member with unlike atoms of an element gives the sort that its note names. Unless the quantity names an element, that atom can be of another element from one member to the next, as the one that binds comes first. Outside metals each face has its own zero, its vacuum level, so a change of binding energy between faces includes that of their potentials, and spectra wouldn't show it as it stands. Members can differ in their site and coverage, and their own records have the known errors."], "members": [{"member": "bare monoclinic ZrO₂(-111)", "note": "1s of surface O bonded to 3 Zr, and to Si of the species; its sort is unchecked against measurements", "r²SCAN": 0.78, "HSE06": 0.78, "PBEsol": 0.71}, {"member": "hydroxylated monoclinic ZrO₂(-111), with 4.5 bridging OH per nm²", "note": "1s of surface O bonded to 3 Zr, and to Si of the species; its sort is unchecked against measurements", "r²SCAN": 0.29, "HSE06": 0.33, "PBEsol": 0.28}], "agreement": {"margin": 0.1, "all methods": {"on_each_member's_sign": {"agree": 2, "disagree": 0}, "on_each_pair's_order": {"agree": 1, "disagree": 0}}, "HSE06 against r²SCAN": {"on_each_member's_sign": {"agree": 2, "disagree": 0}, "on_each_pair's_order": {"agree": 1, "disagree": 0}, "mean_difference": 0.02, "mean_absolute_difference_as_percent_of_the_mean_size": 3.7, "mean_absolute_difference_in_changes_between_members_as_percent_of_their_mean_size": 8.2}, "PBEsol against r²SCAN": {"on_each_member's_sign": {"agree": 2, "disagree": 0}, "on_each_pair's_order": {"agree": 1, "disagree": 0}, "mean_difference": -0.04, "mean_absolute_difference_as_percent_of_the_mean_size": 7.5, "mean_absolute_difference_in_changes_between_members_as_percent_of_their_mean_size": 12.2}}}]}